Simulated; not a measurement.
{"formula": "Pb2ZrTiO6", "space_group": "P4mm", "property": "surface energy and band edges", "of": {"face": "(1 1 0)", "termination": "half a plane of Pb2O2, with ZrTiO4 at 2.03 Å beneath it as cut"}, "method": {"name": "r²SCAN on a slab, with HSE06 for the band edges that are marked so", "program": "dft", "known_error": "In our tests on ten faces, ionisation energies were on average 0.4 eV off in HSE06 and 0.8 in r²SCAN, and up to 1.1 and 1.7 too low (MgO), and seven faces' affinities 0.3 and 0.4 eV off on average, and up to 0.9 and 1.2; the surface energy is untested."}, "notes": ["The cut leaves half of one plane on each side, and a face that ends in a whole plane can have very different values.", "The cut breaks 17.4 Pb–O (2.52 to 2.86 Å) and 5.8 Ti–O (1.97 Å) bonds per nm², besides 5.8 Pb–O (2.90 Å) contacts, for the two new faces together.", "The slab is bare and stoichiometric. A learned potential (PET-OMat) chose its cut and starting positions, from which r²SCAN relaxed it, with its middle held. A reconstruction may have been missed.", "The remaining notes are on the crystal's structure and ground state.", "The gap in r²SCAN is typically 20 to 30% too narrow, by our tests.", "With spin–orbit coupling a gap in r²SCAN is usually too narrow, so it needn't be nearer the real one than the gap without."], "structure": {"cell": {"a": 5.646, "c": 4.324}, "sites": [["Pb", "2c", 0.5, 0, 0], ["Zr", "1a", 0, 0, 0.4384], ["Ti", "1b", 0.5, 0.5, 0.4486], ["O", "1a", 0, 0, 0.8948], ["O", "1b", 0.5, 0.5, 0.8516], ["O", "4d", 0.2584, 0.2584, 0.3537]], "relaxed_in": "r²SCAN", "starting_structure": "a calculated one from the Materials Project", "slab": {"atoms": 50, "thickness_A": 20.0, "surface_cell": {"a": 4.32, "b": 7.99, "gamma": 90.0}}}, "values": {"surface_energy_J_per_m2": 0.93, "ionisation_energy_eV": 5.81, "electron_affinity_eV": 3.01, "ionisation_energy_hse06_eV": 6.21, "electron_affinity_hse06_eV": 2.74, "gap_at_face_eV": 2.8, "tensile_surface_stress_averaged_over_directions_N_per_m": 1.4, "outer_atoms_move_out_from_slab_middle_A": {"Pb": -0.09, "O": 0.04}}, "ground_state": {"method": "r²SCAN", "program": "dft", "energy_above_hull_meV_per_atom": 21, "magnetic_order": "none"}, "notes_on_the_results": {"notes": ["The values leave out spin–orbit coupling, which takes the crystal's gap from 2.80 to 2.62 eV, and can move both band edges.", "Another cut of this face gives 0.9 J/m², as the mean of its two sides."]}, "run_times": {"this_property": ["The learned potential PET-OMat, first guess at the structure, which DFT may not use (10 atoms): 10 s on 4 vCPUs (AMD EPYC).", "The learned potential PET-OMat, screening and relaxations of candidate slabs, 5 runs (at most 128 atoms): from 59 s (1 face) to 7.1 min (12 faces) on 16 vCPUs, summing to 16 min.", "r²SCAN single point, 14 runs: from 13 s (30 atoms, 15 k-points, cell with vacuum) to 5.2 min (120 atoms, 35 k-points, cell with vacuum) on 16 vCPUs (AMD EPYC), summing to 19 min.", "r²SCAN single point, 8 runs: from 10 s (10 atoms, 105 k-points) to 40 s (30 atoms, 15 k-points, cell with vacuum) on 4 vCPUs, summing to 3.1 min.", "r²SCAN relaxation in a fixed cell, 5 runs (cell with vacuum): from 22 s (30 atoms, 12 k-points, 7 steps) to 3.2 min (140 atoms, 4 k-points, 11 steps) on 16 vCPUs (AMD EPYC), summing to 7.2 min.", "r²SCAN relaxation in a fixed cell (30 atoms, 12 k-points, cell with vacuum, 8 steps): 44 s on 4 vCPUs (AMD EPYC 9R05).", "r²SCAN single point with band energies, 3 runs (cell with vacuum): from 49 s (50 atoms, 15 k-points, bands at 26 k-points) to 4.3 min (140 atoms, 6 k-points, bands at 17 k-points) on 16 vCPUs (AMD EPYC), summing to 6.1 min.", "r²SCAN single point with band energies, 2 runs (10 atoms, bands at 1 k-point): 7 s (54 k-points) and 8 s (64 k-points) on 4 vCPUs (AMD EPYC).", "HSE06 single point with band energies (10 atoms, 64 k-points, bands at 2 k-points): 11 s on 16 vCPUs (AMD EPYC).", "HSE06 single point, 2 runs (30 atoms, 6 k-points, cell with vacuum): 3.7 to 3.9 min each on 16 vCPUs (AMD EPYC).", "Together these used 15 vCPU-hours.", "These runs were for 6 cuts of its faces together."]}}